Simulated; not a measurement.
{"formula": "Pb3Ti2O7", "space_group": "I4/mmm", "property": "orbital make-up of the electronic states", "method": {"name": "r²SCAN, with Löwdin's projections of the states", "program": "our DFT code", "known_error": "In our tests on 61 crystals, our DFT code and VASP agreed within 0.05 eV on a centre and 1 point on a share nine times in ten, but another choice of orbitals often changes a share by 10 to 60% of itself, and typically moves a centre by 0.1 eV, or by 0.3 for an early metal's d and 0.7 for a metal's p."}, "notes": ["Our DFT code projects the states on free atoms' orbitals, made orthogonal by Löwdin's method, and our own script averages over energy, so counts and shares are approximate.", "A shell's centre is the mean energy of the middle 80% of its filled states, over all its element's atoms, and its marks are the means around their 10% and 90% points. Its count includes its share of the bonds, so a formally empty shell has one too.", "What a shell has below the lowest energy that is counted, as in the 2s bands of N, O and F, is left out, so its count can be short.", "Energies are from the valence-band top, and states are counted down to −12 eV, or −17 for Pb 6s. A shell may have gaps between its marks, so its centre is a mean and needn't be a level. Weight in a distant band can pull a mark far out, and the centre too.", "The shares of the highest filled and the lowest empty state are means over any states that are degenerate with them. Those within 0.3 eV can differ, since a flatter band nearby can outweigh that state.", "The rest of the states lies in shells that aren't named, such as most elements' outer s, or in no orbital, as between the atoms. Most metals' empty p shells aren't projected on, so their neighbours' counts and shares take in part of that weight.", "These states are calculated without spin–orbit coupling, which would split Pb 6p.", "The remaining notes are on the crystal's structure and ground state.", "The gap in r²SCAN is typically 20 to 30% too narrow, by our tests."], "structure": {"cell": {"a": 3.923, "c": 20.747}, "sites": [["Pb", "2a", 0, 0, 0], ["Pb", "4e", 0, 0, 0.1857], ["Ti", "4e", 0, 0, 0.4034], ["O", "2b", 0, 0, 0.5], ["O", "4e", 0, 0, 0.3096], ["O", "8g", 0, 0.5, 0.0958]], "relaxed_in": "r²SCAN", "starting_structure": "a calculated one from the Alexandria database"}, "values": {"filled_shells": {"Pb 6s": {"electrons_per_atom": 1.9, "centre_eV": -5.99, "lower_mark_eV": -7.7, "upper_mark_eV": -1.0}, "Pb 6p": {"electrons_per_atom": 0.9, "centre_eV": -3.58, "lower_mark_eV": -5.5, "upper_mark_eV": -1.6}, "Ti 3d": {"electrons_per_atom": 1.9, "centre_eV": -3.75, "lower_mark_eV": -5.8, "upper_mark_eV": -1.7}, "O 2p": {"electrons_per_atom": 4.9, "centre_eV": -2.67, "lower_mark_eV": -5.0, "upper_mark_eV": -0.9}}, "shares_within_0.3_eV_of_the_valence_band_top_percent": {"O 2p": 72, "Pb 6s": 23, "Pb 6p": 2, "Ti 3d": 1, "the rest": 2}, "shares_within_0.3_eV_of_the_conduction_band_bottom_percent": {"Ti 3d": 96, "O 2p": 3, "the rest": 1}, "shares_of_the_highest_filled_state_percent": {"O 2p": 74, "Pb 6s": 24, "the rest": 1}, "shares_of_the_lowest_empty_state_percent": {"Ti 3d": 100}}, "ground_state": {"method": "r²SCAN", "program": "our DFT code", "energy_above_hull_meV_per_atom": 67, "magnetic_order": "none"}, "run_times": {"this_property": ["Our DFT code, r²SCAN single point with density of states (12 atoms, 7×7×7 k-mesh, 15×15×15 k-mesh for the density of states): 21 s on 16 vCPUs (AMD EPYC)."]}}